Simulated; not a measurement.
{"formula": "MgScVO4", "space_group": "C2/m", "property": "electric field gradients and quadrupole couplings", "method": {"name": "r²SCAN+U (U = 1 eV on V)", "program": "dft", "known_error": "In our tests on 74 crystals, none a known magnet or with a U, 83 quadrupole couplings lay typically 10% from the measured ones, but small ones can be far off, and in four salts with nearly degenerate d orbitals Fe's Mössbauer splittings were mostly 1.6 to 3 times too large."}, "notes": ["The gradients are for atoms at rest. Vzz is the tensor's principal value of largest size. A coupling is the size of eQVzz/h, for the isotope's tabulated quadrupole moment Q (Stone, IAEA, INDC(NDS)-0833, 2021). A site's number counts its element's sites in the structure's order.", "The gradients are those of the magnetic state, whose order, uneven filling of the orbitals or slight distortion can give a site a gradient or an asymmetry that the structure's symmetry forbids. Where it makes a site's atoms differ, the largest is given. An NQR line leaves out the hyperfine field of that order, which would split it.", "The remaining notes are on the crystal's structure and ground state.", "In our tests on oxides, the gap in r²SCAN with a U missed measured ones by 0.5 eV on average, and was about as often too wide as too narrow.", "r²SCAN+U can choose the wrong magnetic order, or give one to a crystal that really has none.", "With a U, an order of the d orbitals can distort a crystal far more than it really does."], "caution": "Some of these results are doubtful; see the notes after them.", "structure": {"cell": {"a": 10.541, "b": 5.994, "c": 6.14, "beta": 125.31}, "sites": [["Mg", "4i", 0.3772, 0, 0.6262], ["Sc", "2a", 0, 0, 0], ["Sc", "2c", 0, 0, 0.5], ["V", "4e", 0.25, 0.25, 0], ["O", "4i", 0.2448, 0, 0.2243], ["O", "4i", 0.2454, 0, 0.7703], ["O", "8j", 0.0131, 0.2353, 0.7622]], "relaxed_in": "r²SCAN+U (U = 1 eV on V)", "starting_structure": "a calculated one from the Alexandria database"}, "values": {"sites": {"Mg": {"Vzz_1e21_V_per_m2": 0.2, "asymmetry": 0.2, "isotope": "25Mg", "quadrupole_coupling_size_MHz": 0.961, "highest_NQR_line_MHz": 0.286}, "Sc1": {"Vzz_1e21_V_per_m2": -1.74, "asymmetry": 0.33, "isotope": "45Sc", "quadrupole_coupling_size_MHz": 9.26, "highest_NQR_line_MHz": 1.96}, "Sc2": {"Vzz_1e21_V_per_m2": 2.23, "asymmetry": 0.98, "isotope": "45Sc", "quadrupole_coupling_size_MHz": 11.9, "highest_NQR_line_MHz": 2.28}, "V": {"Vzz_1e21_V_per_m2": 7.03, "asymmetry": 0.99, "isotope": "51V", "quadrupole_coupling_size_MHz": 8.84, "highest_NQR_line_MHz": 1.69}, "O1": {"Vzz_1e21_V_per_m2": -3.49, "asymmetry": 0.23, "isotope": "17O", "quadrupole_coupling_size_MHz": 2.16, "highest_NQR_line_MHz": 0.642}, "O2": {"Vzz_1e21_V_per_m2": -2.32, "asymmetry": 0.12, "isotope": "17O", "quadrupole_coupling_size_MHz": 1.44, "highest_NQR_line_MHz": 0.43}, "O3": {"Vzz_1e21_V_per_m2": 2.78, "asymmetry": 0.22, "isotope": "17O", "quadrupole_coupling_size_MHz": 1.72, "highest_NQR_line_MHz": 0.512}}}, "ground_state": {"method": "r²SCAN+U", "program": "dft", "energy_above_hull_meV_per_atom": 34, "magnetic_order": "antiferromagnetic"}, "notes_on_the_results": {"notes": ["By Löwdin's projections, V's d orbitals hold 3.27 electrons, and dxy + dx²−y² − (dxz + dyz)/2 − dz² is +0.46, with z along the axis of Vzz. These counts move charge from anions to cations, so they compare only between sites with like neighbours, and to about 0.03 electron. A positive imbalance makes Vzz more positive, but uneven p orbitals, which aren't counted, often outweigh it.", "Where the asymmetry is near 1, Vzz's sign and axis say little.", "The remaining notes are on the crystal's structure and ground state.", "The crystal's structure is within 0.1 Å of space group Imma.", "The crystal's relaxation began in space group Imma with 14 atoms in the primitive cell, and didn't keep that symmetry.", "The electrons with a U may settle in several states, and this is the lowest that a search found in this cell."]}, "run_times": {"this_property": ["r²SCAN+U single point with electric field gradients (28 atoms, 120 k-points, spin-polarised): 48 s on 16 vCPUs (AMD EPYC).", "r²SCAN+U single point (28 atoms, 120 k-points, spin-polarised): 60 s on 16 vCPUs (AMD EPYC).", "Together these used 29 vCPU-minutes."]}}